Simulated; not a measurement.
{"formula": "Ca3SnO", "space_group": "Pm-3m", "property": "phonon spectrum", "method": {"name": "harmonic phonons by finite displacements in r²SCAN", "program": "The DFT code for the forces and phonopy 4.13 for the interpolation, with our own scripts for the force constants and sums", "known_error": "In our tests of r²SCAN on insulators without moments, the highest optical frequency at Γ, without any longitudinal shift, was typically 1.3% from the measured one (91 crystals) and the entropy at 298 K 1.2% (62), with nine in ten within about 6 and 4%, but one soft polar mode was 30% too low."}, "notes": ["The force constants are from frozen waves at 6 distinct wavevectors, on a superlattice that is at least 16 Å across.", "The sums over the modes are given whether or not the crystal survives to each temperature, and leave out anharmonicity and thermal expansion.", "Its gap is so narrow that its electrons were smeared as a metal's are.", "An instability between the calculated wavevectors could be missed, as could a weak one to a uniform strain.", "The Debye temperature is that of a Debye spectrum with the same mean frequency, and can lie far from the usual one, which rests on the sound waves.", "The dispersion's lines are in the reciprocal axes of the conventional cell, and run from Γ up to the wave that doubles the primitive cell. A point with * is interpolated, which is least sure for the lowest branches, and can make a real mode imaginary. Without the LO–TO splitting, its longitudinal modes may be too low at ζ = 0, and any interpolated point is less sure.", "The values leave out spin–orbit coupling.", "The remaining notes are on the crystal's structure and ground state.", "With spin–orbit coupling a gap in r²SCAN is usually too narrow, so it needn't be nearer the real one than the gap without."], "caution": "Some of these results are doubtful; see the notes after them.", "values": {"has_imaginary_modes": false, "highest_frequency_cm-1": 402, "optical_frequencies_at_gamma_cm-1": [122, 122, 122, 154, 154, 154, 250, 250, 250, 298, 298, 298], "frequencies_at_zone_boundary_cm-1": {"R": [74, 74, 74, 105, 105, 105, 165, 165, 222, 222, 222, 335, 353, 353, 353], "M": [78, 95, 101, 101, 162, 162, 163, 163, 165, 201, 249, 292, 305, 345, 345], "X": [90, 90, 114, 115, 115, 152, 169, 169, 185, 235, 235, 241, 300, 300, 402]}, "dispersion_cm-1": {"(ζ, 0, 0)": {"ζ = 0": [0, 0, 0, 122, 122, 122, 154, 154, 154, 250, 250, 250, 298, 298, 298], "ζ = 1/8*": [33, 33, 47, 124, 124, 134, 154, 155, 155, 248, 248, 250, 298, 298, 317], "ζ = 1/4*": [61, 61, 85, 124, 124, 153, 157, 159, 159, 243, 243, 248, 299, 299, 357], "ζ = 3/8*": [81, 81, 107, 120, 120, 153, 166, 166, 177, 237, 237, 244, 300, 300, 390], "ζ = 1/2": [90, 90, 114, 115, 115, 152, 169, 169, 185, 235, 235, 241, 300, 300, 402]}, "(ζ, ζ, 0)": {"ζ = 0": [0, 0, 0, 122, 122, 122, 154, 154, 154, 250, 250, 250, 298, 298, 298], "ζ = 1/8*": [40, 45, 66, 126, 126, 140, 149, 155, 162, 241, 246, 256, 298, 306, 325], "ζ = 1/4": [70, 78, 103, 125, 130, 142, 150, 158, 199, 216, 235, 271, 297, 322, 361], "ζ = 3/8*": [85, 92, 105, 106, 145, 147, 157, 162, 187, 217, 234, 293, 294, 338, 358], "ζ = 1/2": [78, 95, 101, 101, 162, 162, 163, 163, 165, 201, 249, 292, 305, 345, 345]}, "(ζ, ζ, ζ)": {"ζ = 0": [0, 0, 0, 122, 122, 122, 154, 154, 154, 250, 250, 250, 298, 298, 298], "ζ = 1/8*": [50, 50, 78, 125, 125, 145, 151, 162, 162, 239, 239, 261, 306, 306, 331], "ζ = 1/4*": [82, 82, 107, 119, 119, 123, 182, 182, 191, 213, 213, 288, 323, 323, 353], "ζ = 3/8*": [88, 88, 92, 105, 105, 106, 174, 174, 214, 214, 218, 314, 343, 343, 350], "ζ = 1/2": [74, 74, 74, 105, 105, 105, 165, 165, 222, 222, 222, 335, 353, 353, 353]}}, "density_of_states": {"bin_width_cm-1": 25, "percent_of_modes": [0, 1, 2, 12, 16, 10, 10, 7, 11, 5, 2, 5, 8, 6, 4, 1, 0]}, "mean_frequency_cm-1": 193, "mean_frequency_by_element_cm-1": {"Ca": 181, "Sn": 101, "O": 319}, "debye_temperature_of_the_mean_frequency_K": 369, "widest_gap_cm-1": 0, "zero_point_energy_meV_per_atom": 35.8, "vibrational_free_energy_meV_per_atom": {"50 K": 35, "100 K": 32, "200 K": 16, "298 K": -11, "600 K": -136, "1000 K": -360}, "vibrational_entropy_J_per_K_mol_atoms": {"50 K": 2.5, "100 K": 9.5, "200 K": 21.9, "298 K": 30.7, "600 K": 47.3, "1000 K": 59.9}, "isochoric_heat_capacity_J_per_K_mol_atoms": {"50 K": 6.1, "100 K": 14.2, "200 K": 20.9, "298 K": 22.9, "600 K": 24.4, "1000 K": 24.8}, "isochoric_specific_heat_at_298_K_J_per_g_K": 0.45, "mean_on_site_force_constant_N_per_m": {"Ca": 87, "Sn": 76, "O": 98}, "rms_displacement_along_one_axis_at_298_K_Å": {"Ca": 0.095, "Sn": 0.085, "O": 0.084}, "rms_displacement_along_one_axis_at_0_K_Å": {"Ca": 0.052, "Sn": 0.039, "O": 0.059}}, "structure": {"cell": {"a": 4.817}, "sites": [["Ca", "3c", 0, 0.5, 0.5], ["Sn", "1a", 0, 0, 0], ["O", "1b", 0.5, 0.5, 0.5]], "relaxed_in": "r²SCAN", "starting_structure": "a measured one from the Crystallography Open Database"}, "ground_state": {"method": "r²SCAN", "program": "dft", "energy_above_hull_meV_per_atom": 0, "magnetic_order": "none"}, "notes_on_the_results": {"notes": ["The band gap in r²SCAN is too small for Born charges, so the LO–TO splitting is left out near Γ, and the top of each band of modes may be too low. So may the highest frequency, and any gap between the bands may be too wide or not be real.", "The zone's boundary is listed only where a wave doubles the cell. The softest mode there has 100% of its kinetic energy on Ca. Ca moves furthest.", "The spectrum has no gap wider than 6 cm⁻¹.", "The remaining notes are on the crystal's structure and ground state.", "In r²SCAN, a gap as narrow as this crystal's is often half the real one, or less."]}, "run_times": {"this_property": ["r²SCAN single point (5 atoms, 864 k-points): 3 s on 4 vCPUs (AMD EPYC).", "r²SCAN single point, 15 runs: from 16 s (5 atoms, 864 k-points) to 97 s (20 atoms, 216 k-points) on 16 vCPUs, summing to 13 min.", "phonopy, phonon spectrum and thermal properties from given force constants (5 atoms): 2 s on 4 vCPUs (AMD EPYC).", "phonopy, phonon density of states from given force constants (5 atoms): 2 s on 4 vCPUs (AMD EPYC).", "phonopy, phonon dispersion from given force constants (5 atoms): 2 s on 4 vCPUs (AMD EPYC).", "Together these used 3.5 vCPU-hours."]}}